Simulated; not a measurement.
{"formula": "Hf2NbGa2", "space_group": "P4/mbm", "property": "plasma frequency and Fermi velocity", "method": {"name": "r²SCAN", "program": "The DFT code and BoltzTraP2 26.3.1", "known_error": "In our tests on 28 metals, its plasma frequencies missed the measured ones by 13% in the median and were mostly too high, most of all in the magnets Fe and FeSn, at 1.7 and 2.6 times the measured."}, "notes": ["BoltzTraP2 interpolated the bands from 955 irreducible k-points. The sums over the Fermi surface are at 300 K, without spin–orbit coupling. The plasma frequency is Drude's, unscreened. All electrons are taken to have one mean free path λ, which isn't calculated. Correlations that make electrons heavier are left out.", "These are the figures of the magnetic order that is given, and can change much with that order."], "caution": "The crystal's structure or ground state is in some doubt; see the notes after the results.", "values": {"plasma_frequency_eV": 3.03, "rms_fermi_velocity_1e5_m_per_s": 3.04, "resistivity_times_mean_free_path_1e-16_ohm_m2": 17.3, "lowest_plasma_frequency_eV": 2.97, "highest_plasma_frequency_eV": 3.13, "resistivity_times_mean_free_path_along_best_axis_1e-16_ohm_m2": 16.4, "resistivity_times_mean_free_path_along_worst_axis_1e-16_ohm_m2": 17.8}, "structure": {"cell": {"a": 7.089, "c": 3.651}, "sites": [["Hf", "4g", 0.1778, 0.6778, 0], ["Nb", "2b", 0, 0, 0.5], ["Ga", "4h", 0.3754, 0.8754, 0.5]], "relaxed_in": "r²SCAN", "starting_structure": "a calculated one from the Alexandria database"}, "ground_state": {"method": "r²SCAN", "program": "dft", "energy_above_hull_meV_per_atom": 57, "magnetic_order": "antiferromagnetic"}, "notes_on_the_results": {"notes": ["The plasma frequency is 2.97 eV in the ab plane and 3.13 along c, with a root mean square of 3.03. On their own k-mesh, these sums have 0.70 states per eV and atom at the Fermi level.", "The resistivity times λ is 17.8 × 10⁻¹⁶ Ω m² in the ab plane and 16.4 along c, with a harmonic mean of 17.3.", "The remaining notes are on the crystal's structure and ground state.", "DFT often gives a metal weak moments that the real one lacks, so this one's may not be real."]}, "run_times": {"this_property": ["r²SCAN single point with band energies, 10 runs (20 atoms, 250 k-points, spin-polarised): from 58 s (bands at 30 k-points) to 4.0 min (bands at 320 k-points) on 16 vCPUs, summing to 24 min.", "BoltzTraP2, band interpolation and Boltzmann transport, 5 runs (20 atoms, 24 bands): from 4 s (150 irreducible k-points) to 18 s (955 irreducible k-points) on 4 vCPUs (AMD EPYC), summing to 38 s.", "Together these used 6.4 vCPU-hours."]}}